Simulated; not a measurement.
{"formula": "TlCaSCl", "space_group": "R3m", "property": "one free layer's structure and bands, and the energy to peel it off the crystal", "method": {"name": "r²SCAN+rVV10", "program": "dft", "known_error": "In our tests its exfoliation energies lay within the wide scatter of measurements for three crystals and 35% under the one measurement for a fourth, the gaps of 11 monolayers were on average a fifth narrower than tunnelling spectra give on a substrate (which itself narrows them), and the ionisation energies of three dichalcogenides were within 0.15 eV of the usual values on a substrate, so that with the narrow gaps their affinities came out 0.4 to 0.6 eV too large, while wide-gap BN's ionisation energy was 1.5 eV too small."}, "notes": ["A layer's two faces differ, and the crystal's layers all point one way, so the free layer's energy includes that of the field across it, which the crystal lacks.", "Here k is in the reciprocal vectors of the layer's cell.", "The layer is polar, so its ionisation energies and affinities are for its lower face and then its upper one, by the heights in its structure.", "The layer's values leave out spin–orbit coupling, which can narrow a gap by up to about 1 eV, and move its edges, where they have Tl states.", "The layer was relaxed with about 14 Å of vacuum between its images, keeping its symmetry, and wasn't tested for distortions or unstable vibrations. Its cell is converged to about 0.3% by its stress, with any steps made between relaxations in fixed cells.", "The space group and the ground state are the bulk crystal's, as are the sizes of the errors in the later notes, though their warnings about the method hold for the layer too.", "The remaining notes are on the crystal's structure and ground state.", "Without spin–orbit coupling, the gap in r²SCAN+rVV10 of a halide of Tl or Pb is typically about 10% too narrow.", "With spin–orbit coupling a gap in r²SCAN+rVV10 is usually too narrow, so it needn't be nearer the real one than the gap without."], "caution": "Some of these results are doubtful; see the notes after them.", "values": {"exfoliation_energy_meV_per_Å2": 20.8, "exfoliation_energy_meV_per_atom": 74, "exfoliation_energy_without_relaxing_the_layer_meV_per_Å2": 26.4, "layer_band_gap_eV": 3.25, "layer_gap_is_direct": false, "layer_least_direct_gap_eV": 3.62, "layer_valence_top_at": "a point near k = (0.1, 0.07)", "layer_conduction_bottom_at": "M", "layer_ionisation_energy_eV": [7.26, 5.44], "layer_electron_affinity_eV": [4.01, 2.19], "layer_step_in_vacuum_level_eV": 1.82, "layer_magnetic_order": "none", "layer_thickness_between_outermost_nuclei_Å": 4.8, "layer_strain_when_freed_percent": -0.3, "layer_spacing_in_the_crystal_Å": 7.77, "shortest_contact_between_layers_Å": 3.69}, "structure": {"free_layer": {"layer_group_in_its_standard_setting": "p3m1", "cell": {"a": 4.03, "b": 4.03, "gamma": 120.0}, "columns": ["element", "x", "y", "height_Å"], "atoms": [["Tl", 0.0, 0.0, 2.4], ["Ca", 0.3333, 0.6667, -0.979], ["S", 0.6667, 0.3333, 0.643], ["Cl", 0.0, 0.0, -2.4]], "relaxed_in": "r²SCAN+rVV10"}, "bulk_crystal": {"cell": {"a": 4.041, "c": 23.308}, "sites": [["Tl", "3a", 0, 0, 0], ["Ca", "3a", 0, 0, 0.1887], ["S", "3a", 0, 0, 0.5868], ["Cl", "3a", 0, 0, 0.7892]], "relaxed_in": "r²SCAN+rVV10", "starting_structure": "a calculated one from the Alexandria database"}}, "ground_state": {"method": "r²SCAN+rVV10", "program": "dft", "energy_above_hull_meV_per_atom": 20, "magnetic_order": "none"}, "notes_on_the_results": {"notes": ["Where the edges lie is less sure than the gap, since other valleys may come close.", "The layer's gap in HSE06 isn't given, since that is set up only for a layer with a gap of its own whose two faces' vacuum levels differ by under 0.5 eV.", "In the DFT code's r²SCAN+rVV10, with no dipole correction, the layer's gap is 3.18 eV with spin–orbit coupling and 3.27 eV without. Without the dipole correction, the field of the layer's images can move both these results, so neither can be set against the 3.25 eV that it has with that correction.", "The gap with spin–orbit coupling isn't given as a value, since its run lacks a dipole correction.", "The shortest contact between the crystal's layers is Tl–Cl, which may be partly a chemical bond, unlike those in the van der Waals crystals of our tests."]}, "run_times": {"this_property": ["r²SCAN+rVV10 single point, 7 runs (4 atoms): from 8 s to 13 s (both of those: 36 k-points, cell with vacuum) on 4 vCPUs (Intel Xeon), summing to 70 s.", "r²SCAN+rVV10 relaxation in a fixed cell, 3 runs (4 atoms, 36 k-points, cell with vacuum, 5 steps): 10 to 15 s each on 4 vCPUs (Intel Xeon), summing to 40 s.", "r²SCAN+rVV10 single point with band energies, 4 runs (4 atoms, 36 k-points, bands at 60 k-points, cell with vacuum): 20 to 23 s each on 4 vCPUs (Intel Xeon), summing to 87 s.", "r²SCAN+rVV10+SOC single point with band energies (4 atoms, 36 k-points, bands at 11 k-points, cell with vacuum): 30 s on 4 vCPUs (Intel Xeon).", "Together these used 15 vCPU-minutes."]}}